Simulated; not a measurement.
{"formula": "(O2)PbF5", "space_group": "P-1", "property": "magnetic ground state among collinear orders", "method": {"name": "r²SCAN+rVV10", "program": "dft", "known_error": "On insulators without a U in our tests, it told rightly whether a magnet has a net moment or is an antiferromagnet in 124 of 135, missed measured ordered moments by 0.4 μB on average, and gave an order to 9 of 22 that really have none. Its competing phases and elements may have used any of our builds. Put on one zero, their energies agreed within 0.13 meV per atom in nine of ten, but about one magnetic run in fifty ended in another state."}, "notes": ["The moments are spins alone, and a site's is that within a sphere whose radius is about 0.4 of its atom's shortest bond.", "The values with spin–orbit coupling rest on a further run, with no atom moved and the spins started along c. All the others leave it out."], "caution": "Some of these results are doubtful; see the notes after them.", "values": {"magnetic_order": "ferromagnetic", "kind_of_order_is_decided_in_this_method": false, "net_moment_μB_per_formula_unit": 1.0, "magnetisation_T": 0.097, "site_moments_μB": {"O": 0.28}, "with_spin_orbit": {"sizes_of_spin_moments_μB": {"O": 0.29}, "net_spin_moment_μB_per_formula_unit": 1.0}, "without_it_on_the_same_k_points": {"sizes_of_spin_moments_μB": {"O": 0.29}, "net_spin_moment_μB_per_formula_unit": 1.0}}, "structure": {"cell": {"a": 4.291, "b": 4.877, "c": 6.599, "alpha": 76.89, "beta": 72.1, "gamma": 67.46}, "sites": [["Pb", "1a", 0, 0, 0], ["O", "2i", 0.4947, 0.4001, 0.4722], ["F", "1d", 0.5, 0, 0], ["F", "2i", 0.0486, 0.2138, 0.6947], ["F", "2i", 0.2475, 0.6076, 0.8651]], "relaxed_in": "r²SCAN+rVV10", "starting_structure": "a calculated one from the Alexandria database"}, "ground_state": {"method": "r²SCAN+rVV10", "program": "dft", "energy_above_hull_meV_per_atom": 6}, "notes_on_the_results": {"notes": ["The magnetic order is undecided, since the lowest states are too close to rank with confidence. One of them has opposed spins and no net moment, and the values are for another.", "This is the lowest state found from 13 collinear starts. With the full k-points, and relaxed only where that promised a gain, the best other state, in which the share of O–O pairs that are opposed is all at 3.82 Å, all at 3.89 Å and all at 6.07 Å, lies within 0.1 meV per O of it. The gap depends on the order: in r²SCAN+rVV10 and on the same k-points, another state, with opposed spins and no net moment, has a gap that is 0.07 eV wider.", "Where a spin is spread over several atoms, as here, the gap in r²SCAN+rVV10 was typically about half of HSE06's in our tests."]}}